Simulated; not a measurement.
{"material": "amorphous SiO₂/largely crystalline HfO₂ with an oxide layer of 50% Lu and 50% Nd", "family": "dipole layers between amorphous silica and largely crystalline hafnia", "design": {"dopant": "Lu", "codopant": "Nd", "share": 50}, "added_cations_1e14_per_cm2": {"Lu": 3.63, "Nd": 3.63}, "method": "Learned potentials made this structure. NEP89 quenched the two films, and PET-MAD relaxed them, and then, with every mass set to 25 u, melted the middle of the stack at 5000 K, held it at 3200 K for 4.5 ps, cooled it to 1400 K in 9 ps and then to 100 K, and relaxed it. r²SCAN in our DFT code at 500 eV (PAW, Γ point, dipole correction) then relaxed it for up to 12 steps, towards 0.12 eV/Å. Atoms tagged 0 stayed where the potentials put them, and those tagged 2 moved as one body. The undoped stacks' and crystalline oxides' values were calculated beforehand in our DFT code, with the same PAW files. A threshold shift is the vacuum step of a blank, which is the same stack with a layer of HfO₂, less this stack's. The learned potential is poor for open 4f shells, so it melted La in place of Nd, and only the DFT relaxation tells the two apart. There Nd is trivalent, with its 4f electrons held in the core, so their levels are left out of the gap.", "check_against_measurements": "This method missed its check: for six elements, differences between mean shifts were 0.32 V off, where 0.25 was allowed and predicting no change gives 0.44. That supports a large change's direction, and not its size. The other quantities are unchecked. No measured shift was compared for Lu. No measured shift was compared for Nd.", "limits": "There is no silicon channel, gate metal or fixed charge, and the layer was put at the interface by hand. The potentials have no explicit long-range electrostatics. PET-MAD's energies favour large dipoles more than r²SCAN's do, so it probably exaggerates differences between layers. The slab's free faces can set its gap. The melt's height is fixed by an assumed volume for each oxide, which the added thickness mostly repeats.", "note": "This is one small glass. Its step scatters from glass to glass by 0.6 to 1.2 V, depending on the layer, so only the mean of many is a prediction. A state's shares are as our DFT code divides it among the atoms, and another division would give other shares.", "caution": "Some of these results are doubtful; see the notes after them.", "zero_of_the_shifts": "The blank only adds HfO₂ to HfO₂, which should shift nothing, yet its vacuum step lies 0.26 ± 0.05 V from that of the stack with no layer, for an unknown cause. So the zero of these shifts is unsure by about that much, and those from the blank were mostly more negative than the measured ones.", "threshold_shift_of_all_cells_V": {"mean": -0.295, "standard_error": 0.064, "cells": 128, "mean_from_the_stack_with_no_layer": -0.03}, "r2SCAN": {"vacuum_step_hafnia_less_silica_eV": -0.717, "slab_gap_eV": 4.223, "highest_filled_state_shares": {"O": 0.95, "Si": 0.0, "Hf": 0.04, "Lu": 0.0, "Nd": 0.0}, "lowest_empty_state_shares": {"O": 0.51, "Si": 0.03, "Hf": 0.04, "Lu": 0.04, "Nd": 0.39}, "threshold_shift_V": -0.706, "largest_force_left_eV_per_angstrom": 0.077, "dopants": {"Lu": {"effective_coordination_number": 5.53, "oxygen_bond_angstrom": 2.206, "share_of_its_oxygens_on_Si": 0.37, "share_of_its_oxygens_on_Hf": 0.53}, "Nd": {"effective_coordination_number": 5.24, "oxygen_bond_angstrom": 2.394, "share_of_its_oxygens_on_Si": 0.61, "share_of_its_oxygens_on_Hf": 0.44}}, "Si_O_Si_bridges": 39, "oxygens_on_one_Si": 18, "O_O_bonds": 0}, "structure_from_the_learned_potentials": {"cell_angstrom": [10.5, 10.5, 29.0], "elements": "O O Si O O O O O O Si Si O Si Si Si O O O Si O O O Si O O O Si Si O O Si O O O Si O Si O O Si O O O O O Si O Si O Si Si O O Si Si Si O O O O O Si O O O O Si Si O O O O Hf Hf O Hf O O Hf O Hf O O Hf Hf O Hf O Hf O O O O O O Hf O O O O O Hf O Hf O O Hf Hf O O Hf O O O O O O O O O Hf O O O O Hf O O Hf Hf Hf O O Hf O Hf Hf O O O O O Hf O O O O Lu O O Nd O O Nd Lu Lu O Lu O Nd O O O Nd", "tags": "10000100011111010100010000011110100100011101110110011100100100010010101011121212111122212122221111112211112121212221212212112212111122222222112211111111111111111111", "positions_angstrom": [[5.125, 4.411, 10.079], [2.27, 1.735, 8.306], [4.449, 5.534, 6.109], [8.019, 7.15, 5.116], [8.524, 3.012, 6.341], [0.478, 6.86, 10.674], [5.318, 6.712, 5.368], [0.569, 9.319, 8.556], [6.514, 10.289, 7.606], [2.618, 0.696, 9.524], [8.75, 7.5, 15.099], [5.751, 8.612, 9.577], [1.664, 0.86, 13.952], [0.011, 0.853, 11.393], [6.81, 8.898, 8.424], [0.849, 4.255, 10.239], [5.598, 1.404, 5.744], [8.337, 9.012, 9.074], [6.651, 0.181, 6.008], [6.735, 7.722, 7.314], [9.37, 0.597, 7.76], [4.63, 3.302, 14.686], [8.494, 4.187, 7.453], [1.124, 5.967, 8.232], [9.398, 8.479, 6.807], [2.342, 7.92, 7.085], [1.857, 1.486, 6.719], [9.829, 3.679, 10.122], [3.788, 1.07, 10.581], [8.132, 1.679, 13.679], [8.966, 3.86, 16.55], [7.057, 4.287, 8.154], [3.906, 4.723, 12.509], [2.818, 5.676, 6.015], [5.484, 4.293, 8.498], [0.586, 1.385, 12.848], [4.62, 2.615, 6.241], [8.17, 0.663, 5.572], [8.886, 5.684, 7.037], [5.536, 8.231, 11.133], [9.47, 10.145, 11.642], [5.107, 6.705, 11.351], [1.88, 10.378, 6.487], [6.952, 8.451, 11.873], [10.248, 4.876, 16.685], [1.327, 5.774, 9.854], [4.791, 5.529, 7.704], [3.922, 4.693, 14.152], [5.545, 0.894, 12.597], [1.972, 9.331, 7.72], [1.638, 6.504, 6.765], [8.879, 4.55, 11.112], [9.76, 2.167, 10.777], [4.229, 5.38, 11.053], [9.27, 1.555, 6.437], [6.573, 7.714, 5.694], [2.9, 5.816, 10.26], [0.367, 1.914, 6.16], [4.869, 4.063, 5.509], [3.079, 0.532, 13.157], [4.868, 2.918, 7.843], [9.285, 6.987, 6.155], [3.149, 9.836, 8.712], [8.927, 6.359, 13.895], [9.59, 3.572, 8.481], [6.321, 9.27, 5.222], [4.189, 0.318, 11.963], [9.541, 9.507, 8.063], [1.309, 0.49, 10.479], [3.066, 2.214, 5.922], [4.372, 9.207, 11.738], [0.346, 6.641, 5.764], [5.037, 4.423, 19.746], [8.652, 4.278, 19.752], [3.003, 7.732, 16.358], [3.247, 0.724, 22.346], [6.756, 0.528, 20.207], [8.497, 9.816, 21.868], [5.045, 9.558, 19.723], [6.746, 7.411, 23.881], [2.05, 9.432, 16.429], [6.474, 10.08, 14.781], [3.759, 10.215, 15.8], [6.675, 1.758, 18.412], [10.247, 5.972, 22.358], [3.243, 4.598, 23.831], [8.5, 3.307, 23.454], [3.197, 0.526, 20.239], [4.998, 8.559, 23.452], [8.062, 0.266, 18.008], [1.498, 7.088, 22.065], [4.996, 1.843, 22.061], [4.997, 7.09, 22.063], [3.245, 9.848, 23.814], [5.292, 5.635, 18.018], [8.414, 9.751, 19.733], [10.029, 7.572, 16.128], [2.004, 0.29, 17.983], [10.262, 0.018, 20.144], [6.481, 1.906, 16.313], [10.245, 7.41, 23.88], [3.247, 5.971, 22.358], [5.29, 8.241, 18.013], [1.488, 4.363, 19.731], [6.693, 5.793, 20.213], [10.341, 3.253, 19.776], [6.746, 5.974, 22.355], [3.341, 1.797, 18.609], [10.251, 2.158, 23.874], [4.978, 0.546, 18.34], [8.497, 8.562, 23.453], [8.413, 5.612, 18.194], [8.502, 4.566, 21.875], [1.501, 1.842, 22.056], [1.492, 9.814, 21.867], [6.805, 3.238, 19.855], [6.749, 9.854, 23.824], [1.062, 10.103, 14.79], [5.002, 9.815, 21.868], [10.252, 4.6, 23.832], [1.603, 9.721, 19.715], [3.247, 2.154, 23.881], [2.428, 4.77, 14.808], [1.978, 2.036, 14.999], [4.993, 4.564, 21.875], [4.996, 3.307, 23.456], [10.259, 5.796, 20.136], [6.748, 4.601, 23.826], [1.331, 3.634, 16.013], [6.942, 7.051, 18.591], [10.265, 6.716, 17.964], [6.744, 8.482, 20.044], [8.496, 7.091, 22.064], [10.249, 0.723, 22.348], [6.747, 2.16, 23.877], [1.497, 8.558, 23.452], [6.747, 0.725, 22.349], [3.25, 7.408, 23.884], [10.246, 9.852, 23.823], [8.498, 1.842, 22.061], [3.374, 5.705, 20.183], [1.99, 3.115, 17.769], [1.5, 3.307, 23.454], [1.497, 4.563, 21.873], [8.837, 8.064, 18.728], [7.413, 7.405, 16.09], [8.753, 8.902, 14.18], [7.474, 10.333, 12.842], [4.912, 5.771, 14.873], [7.784, 4.334, 15.551], [8.79, 3.747, 13.36], [8.379, 3.078, 17.849], [3.251, 3.199, 20.03], [8.5, 0.505, 15.734], [5.025, 1.155, 14.85], [3.316, 6.967, 18.373], [9.877, 2.785, 15.604], [5.791, 4.213, 16.295], [3.302, 8.52, 19.825], [9.269, 7.613, 11.882], [1.567, 5.709, 18.205], [4.934, 3.078, 18.068], [1.126, 8.365, 18.264], [5.205, 8.161, 15.57]]}, "structure_after_r2SCAN": {"cell_angstrom": [10.5, 10.5, 29.0], "elements": "O O Si O O O O O O Si Si O Si Si Si O O O Si O O O Si O O O Si Si O O Si O O O Si O Si O O Si O O O O O Si O Si O Si Si O O Si Si Si O O O O O Si O O O O Si Si O O O O Hf Hf O Hf O O Hf O Hf O O Hf Hf O Hf O Hf O O O O O O Hf O O O O O Hf O Hf O O Hf Hf O O Hf O O O O O O O O O Hf O O O O Hf O O Hf Hf Hf O O Hf O Hf Hf O O O O O Hf O O O O Lu O O Nd O O Nd Lu Lu O Lu O Nd O O O Nd", "tags": "10000100011111010100010000011110100100011101110110011100100100010010101011121212111122212122221111112211112121212221212212112212111122222222112211111111111111111111", "positions_angstrom": [[5.209, 4.415, 10.072], [2.27, 1.735, 8.306], [4.449, 5.534, 6.109], [8.019, 7.15, 5.116], [8.524, 3.012, 6.341], [0.654, 6.942, 10.653], [5.318, 6.712, 5.368], [0.569, 9.319, 8.556], [6.514, 10.289, 7.606], [2.73, 0.722, 9.501], [9.307, 7.693, 14.888], [5.764, 8.67, 9.58], [1.909, 1.146, 13.814], [0.164, 0.98, 11.349], [6.81, 8.898, 8.424], [0.954, 4.303, 10.211], [5.598, 1.404, 5.744], [8.34, 9.009, 9.069], [6.651, 0.181, 6.008], [6.735, 7.722, 7.314], [9.37, 0.597, 7.76], [5.111, 3.536, 14.594], [8.494, 4.187, 7.453], [1.124, 5.967, 8.232], [9.398, 8.479, 6.807], [2.342, 7.92, 7.085], [1.857, 1.486, 6.719], [9.924, 3.762, 10.067], [3.996, 1.069, 10.446], [8.4, 1.854, 13.42], [9.568, 4.062, 16.236], [7.057, 4.287, 8.154], [4.122, 4.79, 12.445], [2.818, 5.676, 6.015], [5.484, 4.293, 8.498], [0.689, 1.593, 12.8], [4.62, 2.615, 6.241], [8.17, 0.663, 5.572], [8.886, 5.684, 7.037], [5.679, 8.284, 11.145], [9.637, 10.255, 11.508], [5.255, 6.756, 11.282], [1.88, 10.378, 6.487], [7.112, 8.529, 11.841], [10.84, 5.083, 16.363], [1.439, 5.824, 9.842], [4.791, 5.529, 7.704], [4.411, 4.922, 14.041], [5.68, 1.001, 12.514], [1.972, 9.331, 7.72], [1.638, 6.504, 6.765], [8.988, 4.662, 11.018], [9.891, 2.265, 10.731], [4.358, 5.449, 10.997], [9.27, 1.555, 6.437], [6.573, 7.714, 5.694], [3.025, 5.852, 10.2], [0.367, 1.914, 6.16], [4.869, 4.063, 5.509], [3.083, 0.55, 12.882], [4.868, 2.918, 7.843], [9.285, 6.987, 6.155], [3.149, 9.836, 8.712], [9.423, 6.559, 13.685], [9.59, 3.572, 8.481], [6.321, 9.27, 5.222], [4.333, 0.381, 11.889], [9.541, 9.507, 8.063], [1.462, 0.565, 10.492], [3.066, 2.214, 5.922], [4.55, 9.26, 11.785], [0.346, 6.641, 5.764], [5.746, 4.646, 19.405], [9.317, 4.512, 19.412], [3.612, 7.929, 16.016], [3.989, 0.96, 21.975], [7.484, 0.749, 19.829], [9.239, 10.051, 21.496], [5.751, 9.783, 19.345], [7.488, 7.646, 23.509], [2.597, 9.602, 16.143], [6.995, 10.262, 14.61], [4.249, 10.416, 15.416], [7.401, 1.975, 18.067], [10.989, 6.207, 21.986], [3.985, 4.833, 23.46], [9.242, 3.542, 23.082], [3.942, 0.732, 19.88], [5.74, 8.794, 23.08], [8.804, 0.494, 17.622], [2.24, 7.323, 21.694], [5.738, 2.078, 21.689], [5.739, 7.325, 21.691], [3.987, 10.083, 23.443], [5.967, 5.874, 17.685], [9.149, 9.982, 19.351], [10.633, 7.783, 15.841], [2.727, 0.456, 17.662], [10.995, 0.24, 19.777], [7.199, 2.171, 16.013], [10.987, 7.645, 23.509], [3.989, 6.206, 21.986], [5.933, 8.469, 17.644], [2.2, 4.539, 19.382], [7.425, 6.017, 19.846], [11.02, 3.496, 19.458], [7.488, 6.21, 21.983], [4.055, 2.005, 18.283], [10.993, 2.393, 23.503], [5.688, 0.758, 17.935], [9.239, 8.797, 23.081], [9.09, 5.835, 17.853], [9.244, 4.802, 21.503], [2.243, 2.077, 21.684], [2.234, 10.049, 21.496], [7.491, 3.454, 19.531], [7.491, 10.089, 23.452], [1.296, 10.527, 14.834], [5.744, 10.05, 21.497], [10.994, 4.835, 23.46], [2.331, 9.918, 19.381], [3.989, 2.39, 23.509], [2.991, 5.137, 14.782], [2.474, 2.396, 14.627], [5.735, 4.799, 21.504], [5.738, 3.542, 23.084], [10.997, 6.04, 19.751], [7.49, 4.836, 23.454], [1.921, 3.892, 15.829], [7.642, 7.299, 18.192], [10.958, 6.891, 17.665], [7.453, 8.727, 19.639], [9.238, 7.326, 21.692], [10.991, 0.958, 21.976], [7.489, 2.396, 23.505], [2.239, 8.793, 23.08], [7.489, 0.96, 21.977], [3.992, 7.643, 23.512], [10.988, 10.087, 23.451], [9.24, 2.077, 21.689], [4.073, 5.918, 19.824], [2.615, 3.228, 17.516], [2.242, 3.542, 23.082], [2.239, 4.798, 21.501], [9.561, 8.279, 18.395], [7.991, 7.579, 15.904], [9.228, 9.081, 13.96], [7.679, 10.538, 12.624], [5.505, 6.01, 14.568], [8.405, 4.568, 15.24], [9.304, 3.836, 13.161], [9.046, 3.316, 17.565], [3.973, 3.402, 19.708], [9.168, 0.681, 15.356], [5.615, 1.394, 14.753], [3.996, 7.174, 18.03], [10.427, 2.96, 15.309], [6.441, 4.481, 16.018], [4.021, 8.728, 19.491], [9.473, 7.816, 11.783], [2.276, 5.828, 17.788], [5.622, 3.302, 17.743], [1.827, 8.531, 17.96], [5.779, 8.369, 15.302]]}, "notes_on_the_results": {"known_limit": "Where our DFT code holds a lanthanide's 4f shell in the core, it uses pslibrary's PAW files with an added f projector. That projector was set by agreement with VASP, so a repeat in VASP isn't wholly independent. "}, "run_times": ["melt and quench of 2 cells with the learned potential PET-MAD, 64 runs (164 atoms): 2,451 to 6,297 s each on 4 vCPUs (AMD EPYC, Intel Xeon).", "r²SCAN relaxation in our DFT code, 128 runs (164 atoms): 128 to 1,250 s each on 16 vCPUs (AMD EPYC, Intel Xeon).", "HSE06 single point in our DFT code, 4 runs (164 atoms): 422 to 1,020 s each on 16 vCPUs (AMD EPYC, Intel Xeon)."]}